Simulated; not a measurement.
{"formula": "Sm2(CN2)3", "space_group": "C2/m", "property": "relaxed structure and formation energy", "method": {"name": "r²SCAN", "program": "our DFT code", "known_error": "On compounds of trivalent lanthanides with 4f in the core in our tests, it missed measured volumes by 1.5% and five formation enthalpies by 0.1 eV per atom on average. Its competing phases and elements may have used any of our builds. Put on one zero, their energies agreed within 0.13 meV per atom in nine of ten, but about one magnetic run in fifty ended in another state."}, "notes": ["A learned potential took the relaxation's first steps, and DFT finished it. No distortion of lower symmetry was looked for, except any that an order of spins or orbitals brings, so the crystal may be unstable against one.", "The hull is built from a list of measured and predicted phases of these elements, in the same method. Most of those were relaxed by a learned potential and then loosely by DFT, which in a few left the potential's cell as it was.", "A label such as C1 counts that element's sites, in the structure's order.", "Sm is calculated as trivalent, with its 4f electrons held in the core, so their moment and levels are left out. Its PAW file is pslibrary's, regenerated with an added f projector that was set by agreement with VASP.", "Holding 4f in the core leaves false steps in formation energy from one lanthanide to the next. The energy above the hull mostly cancels these steps. A frozen 4f shell overstates the lanthanides' contraction. In our r²SCAN tests against measured cells, insulators' volumes were typically 2% too large with Pr or Nd and 1 to 2% too small with Dy to Tm, against 0.5% too large with Y, La or Lu. Sm's empty 4f level may really lie below the conduction band, and narrow the gap.", "The gap in r²SCAN is usually too narrow, unless a real 4f level lies inside it."], "caution": "Some of these results are doubtful; see the notes after them.", "structure": {"cell": {"a": 14.609, "b": 3.891, "c": 5.284, "beta": 96.07}, "sites": [["Sm", "4i", 0.1345, 0, 0.5722], ["C", "2a", 0, 0, 0], ["C", "4i", 0.3281, 0, 0.9048], ["N", "4i", 0.0114, 0, 0.2327], ["N", "4i", 0.3104, 0, 0.67], ["N", "4i", 0.3426, 0, 0.1345]], "relaxed_in": "r²SCAN", "before_relaxation": {"source": "a calculated one from the Materials Project", "space_group": "C2/m", "cell": {"a": 14.618, "b": 3.893, "c": 5.289, "beta": 96.08}, "sites": [["Sm", "4i", 0.1345, 0, 0.5715], ["C", "2a", 0, 0, 0], ["C", "4i", 0.3281, 0, 0.9056], ["N", "4i", 0.0113, 0, 0.233], ["N", "4i", 0.3104, 0, 0.6707], ["N", "4i", 0.3426, 0, 0.1356]]}}, "values": {"formation_energy_eV_per_atom": -0.913, "energy_above_hull_meV_per_atom": 0, "band_gap_eV": 2.8, "gap_is_direct": false, "least_direct_gap_eV": 2.93, "density_g_per_cm3": 4.68, "volume_Å3_per_atom": 13.58, "magnetic_order_without_4f_moments": "none", "dimensions_of_bonding": 3, "is_polar": false, "nearest_neighbours_Å": {"C–N": 1.21, "Sm–N": 2.4}, "neighbours": {"Sm": "7 N at 2.40 to 2.57 Å", "C1": "2 N at 1.22 Å (180° apart)", "C2": "2 N at 1.21 and 1.24 Å (178° apart)", "N1": "1 C at 1.22 Å and 2 Sm at 2.40 and 2.46 Å", "N2": "1 C at 1.24 Å and 3 Sm (2 at 2.51 and 1 at 2.57 Å)", "N3": "1 C at 1.21 Å and 2 Sm at 2.49 Å"}, "shortest_distances_of_other_pairs_Å": {"Sm–Sm": 3.89}, "lowest_mixture_of_other_formulas": [{"formula": "N2", "space_group": "Pa-3", "share_of_atoms": 0.364, "formation_energy_eV_per_atom": -0.016, "structure_is_from": "the Materials Project"}, {"formula": "SmN", "space_group": "Fm-3m", "share_of_atoms": 0.364, "formation_energy_eV_per_atom": -1.745, "structure_is_from": "the Materials Project"}, {"formula": "C", "share_of_atoms": 0.273}], "energy_above_that_mixture_meV_per_atom": -272}, "notes_on_the_results": {"notes": ["Through its 7 N, Sm shares edges with 5 Sm. That count leaves out C.", "The formation energy is relative to rhombohedral Sm, graphite and N₂ molecules.", "Learned potentials relaxed some other structures of this formula and put them higher, and DFT didn't calculate them, so one may still be lower. The nearest is in space group R-3c, and is estimated to lie about 30 meV per atom higher.", "The relaxed crystal is itself among the listed phases, one from the Materials Project, and the Materials Project or the COD lists a sample in its space group.", "No moments survive from a start with parallel spins.", "The band gap is indirect, from the zone-boundary point k = (1, 0, 0) to a point near k = (1, 0.39, 0). The least direct gap lies at a point near k = (1, 0.37, 0). Here k is in the reciprocal axes of the conventional cell."]}, "run_times": {"relaxation_and_ground_state": ["Our DFT code, r²SCAN single point, 2 runs (11 atoms): 13 s (72 k-points, spin-polarised) and 16 s (288 k-points) on 4 vCPUs (Intel Xeon).", "Our DFT code, r²SCAN relaxation (11 atoms, 72 k-points, 6 steps): 7 s on 4 vCPUs (AMD EPYC 9R45).", "Our DFT code, r²SCAN single point with band energies (11 atoms, 72 k-points, bands at 133 k-points): 7 s on 16 vCPUs (AMD EPYC).", "Our DFT code, r²SCAN single point with band energies, 2 runs (11 atoms, 72 k-points): 8 s (bands at 25 k-points) and 9 s (bands at 31 k-points) on 4 vCPUs (AMD EPYC).", "Together these used 5.4 vCPU-minutes."]}}